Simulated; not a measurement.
{"title": "Sb dissolved in Ir", "series": ["Guests in Ir, on the host's site", "Sb in elemental metals, on the host's site"], "method": "Plane-wave PAW DFT in our DFT code, in a neutral periodic cell of the ideal crystal, of fixed size, at 0 K, with no zero-point energy or spin–orbit coupling. The learned potential PET-OMat-S 1.0 proposed starting structures, and gives none of the values. r²SCAN relaxed them with quicker settings: a 2×2×2 k-mesh, a smearing of 0.2 eV, coarser grids, larger cores for a host's late metals, and plane waves that fade out around 390 eV. r²SCAN's energies are single points at those structures, on a 6×6×6 mesh (interpolated from a coarser one) with that cutoff at 570 eV and a search for lower electronic and magnetic states, and are extrapolated from a smearing of 0.1 eV to none. PBEsol, RPBE and optB86b-vdW gave single points on the coarse mesh, with spin only where r²SCAN has moments and with those structures stretched to each one's own lattice, and take r²SCAN's correction for the mesh.", "definitions": "A solution energy is that of putting one guest atom in the crystal, and is positive where that costs energy. The guest comes from rhombohedral Sb. A removed host atom joins the host. A relaxation volume is by how much the defect would swell a free crystal, from the cell's pressure. The strain energy is roughly what that swelling would take off the solution energy, and hasn't been taken off. A route's highest saddle includes the making of any vacancy, and so is its activation energy in equilibrium, along its easiest direction. Routes and sites that aren't listed aren't compared, and may be lower.", "known_errors": "These solution energies haven't been checked against measurements. In metals, solutes' activation energies by vacancies were on average 6% off the measured ones, and their differences 74%. That misses our mark for the differences. In tests, a final mesh 1.6 times as dense moved 9 solution energies by 0.03 eV on average (0.9% of their size, and 0.06 eV at most). Cells of twice the size moved 15 solution energies by 0.05 eV on average (1.4% of their size, and 0.19 eV at most). VASP in our DFT code's place moved 9 solution energies by 0.01 eV on average (0.3% of their size, and 0.03 eV at most).", "host": {"name": "Ir", "structure": "face-centred cubic", "space_group": "Fm-3m (225)", "r²SCAN lattice constants, Å": [3.845, 3.845, 3.845], "r²SCAN bulk modulus, GPa": 377, "supercell": "108 sites, at least 11.53 Å from their images"}, "sites": {"on the Ir site": {"solution energy, eV": {"r²SCAN": 1.18, "PBEsol": 1.14, "RPBE": 1.18, "optB86b-vdW": 1.22}, "agreement": "r²SCAN, PBEsol, RPBE and optB86b-vdW put it from 1.14 to 1.22 eV, a spread of 7% of r²SCAN's value.", "in r²SCAN": {"guest's nearest atoms' distances, Å": {"Ir": [2.76, 2.76, 2.76, 2.76, 2.76, 2.76, 2.76, 2.76, 2.76, 2.76, 2.76, 2.76]}, "guest's Bader charge, e": 1.04, "guest's Bader volume, Å³": 13.2, "guest's moment, μB": 0.0, "relaxation volume, Å³": 5.0, "those distances in the perfect crystal, Å": {"Ir": [2.72, 2.72, 2.72, 2.72, 2.72, 2.72, 2.72, 2.72, 2.72, 2.72, 2.72, 2.72]}, "guest's distance from the site, Å": 0.0, "largest move of a host atom, Å": 0.04, "strain energy of the fixed cell, eV": 0.02, "atoms around the guest (x y z from it, Å)": "Ir 1.95 1.95 0.00; Ir 0.00 1.95 1.95; Ir 1.95 0.00 1.95; Ir 1.95 0.00 -1.95; Ir 0.00 1.95 -1.95; Ir 1.95 -1.95 0.00; Ir -1.95 1.95 0.00; Ir -1.95 0.00 1.95; Ir 0.00 -1.95 1.95; Ir -1.95 0.00 -1.95; Ir 0.00 -1.95 -1.95; Ir -1.95 -1.95 0.00"}}}, "compared": {"each route's highest saddle over the guest on its lowest site, eV": {"by vacancies": {"r²SCAN": 3.74, "PBEsol": 4.06, "RPBE": 3.4, "optB86b-vdW": 3.77}}}, "run_times": ["r²SCAN relaxation of the perfect supercell, in our DFT code (108 atoms): 62 s on 16 vCPUs (AMD EPYC).", "r²SCAN single points at the full cutoff, on the fine mesh with a search for lower electronic states, and on the coarse mesh, in our DFT code (108 atoms): 1,034 s on 16 vCPUs (AMD EPYC).", "single points in PBEsol, RPBE, optB86b-vdW, in our DFT code (108 atoms): 226 s on 8 vCPUs (AMD EPYC).", "relaxations of a reference crystal or molecule in each functional, in our DFT code, 4 runs (1 to 6 atoms): 8 to 62 s each on 8 vCPUs (AMD EPYC).", "a search for single sites' forms with the learned potential PET-OMat-S 1.0, which only proposes structures (108 atoms): 38 s on 4 vCPUs (AMD EPYC).", "r²SCAN relaxations of one site, in our DFT code (108 atoms): 83 s on 8 vCPUs (AMD EPYC).", "r²SCAN single points at the full cutoff, on the fine mesh with a search for lower electronic states, and on the coarse mesh, in our DFT code (108 atoms): 49 s on one H100.", "single points in PBEsol, RPBE, optB86b-vdW, in our DFT code (108 atoms): 13 s on one H100."]}